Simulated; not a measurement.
{"formula": "RaAu2F12", "space_group": "P-4m2", "property": "one free layer's structure and bands, and the energy to peel it off the crystal", "method": {"name": "r²SCAN+rVV10, with HSE06 for the gap that is marked so", "program": "dft", "known_error": "In our tests its exfoliation energies lay within the wide scatter of measurements for three crystals and 35% under the one measurement for a fourth, the gaps of 11 monolayers were on average a fifth narrower than tunnelling spectra give on a substrate (which itself narrows them), and the ionisation energies of three dichalcogenides were within 0.15 eV of the usual values on a substrate, so that with the narrow gaps their affinities came out 0.4 to 0.6 eV too large, while wide-gap BN's ionisation energy was 1.5 eV too small. Those tests were all without HSE06."}, "notes": ["Energies are for each Å² that the layer has in the crystal.", "The layer's other figures leave out spin–orbit coupling.", "The shortest contact between the crystal's layers is F–F.", "The layer was relaxed with about 14 Å of vacuum between its images, keeping its symmetry, and wasn't tested for distortions or unstable vibrations. Its cell is converged to about 0.3% by its stress, with any steps made between relaxations in fixed cells.", "The space group and the ground state are the bulk crystal's, as are the sizes of the errors in the later notes, though their warnings about the method hold for the layer too.", "The remaining notes are on the crystal's structure and ground state.", "Rough estimates, from structures that learned potentials relaxed, put some other structures of this formula higher, and DFT didn't calculate them.", "Nearly all the compounds of Ra from which the hull is built are copies of like elements' compounds, so a missing competing phase is likelier than usual.", "In our tests on compounds of Rh, Ir, Pd, Pt or Au with oxygen or a halogen, the gap in r²SCAN+rVV10 was typically 30 to 50% narrower than HSE06's, which may itself be too wide."], "caution": "Some of these results are doubtful; see the notes after them.", "structure": {"free_layer": {"layer_group_in_its_standard_setting": "p-4m2", "cell": {"a": 5.904, "b": 5.904, "gamma": 90.0}, "columns": ["element", "x", "y", "height_Å"], "atoms": [["Ra", 0.0, 0.0, 0.0], ["Au", 0.5, 0.0, -2.114], ["Au", 0.0, 0.5, 2.114], ["F", 0.5, 0.0, -3.991], ["F", 0.2639, 0.2213, -2.048], ["F", 0.2639, 0.7787, -2.048], ["F", 0.7361, 0.2213, -2.048], ["F", 0.7361, 0.7787, -2.048], ["F", 0.5, 0.0, -0.166], ["F", 0.0, 0.5, 0.166], ["F", 0.2213, 0.2639, 2.048], ["F", 0.2213, 0.7361, 2.048], ["F", 0.7787, 0.2639, 2.048], ["F", 0.7787, 0.7361, 2.048], ["F", 0.0, 0.5, 3.991]], "relaxed_in": "r²SCAN+rVV10"}, "bulk_crystal": {"cell": {"a": 6.309, "c": 6.537}, "sites": [["Ra", "1a", 0, 0, 0], ["Au", "2g", 0, 0.5, 0.2917], ["F", "2g", 0, 0.5, -0.0033], ["F", "2g", 0, 0.5, 0.5809], ["F", "8l", 0.206, 0.2779, 0.2835]], "relaxed_in": "r²SCAN+rVV10", "starting_structure": "a guess, made by putting other elements into another crystal's structure, with its cell estimated from like compounds, by learned potentials and a fit to DFT's volumes"}}, "values": {"exfoliation_energy_meV_per_Å2": 10.6, "exfoliation_energy_meV_per_atom": 28, "layer_band_gap_eV": 2.81, "layer_gap_is_direct": true, "layer_valence_top_at": "M", "layer_conduction_bottom_at": "M", "layer_band_gap_hse06_eV": 4.46, "layer_band_gap_with_spin_orbit_eV": 2.66, "layer_ionisation_energy_eV": 10.47, "layer_electron_affinity_eV": 7.66, "layer_magnetic_order": "none", "layer_thickness_between_outermost_nuclei_Å": 7.98, "layer_strain_when_freed_percent": -6.4, "layer_spacing_in_the_crystal_Å": 6.54, "shortest_contact_between_layers_Å": 2.7}, "ground_state": {"method": "r²SCAN+rVV10", "program": "dft", "energy_above_hull_meV_per_atom": 0, "magnetic_order": "none"}, "notes_on_the_results": {"notes": ["Where the edges lie is less sure than the gap, since other valleys may come close.", "In HSE06, by the DFT code, at the same positions and without spin–orbit coupling, the layer's gap is 4.46 eV, direct or nearly so. The crystal's gap in HSE06 is 4.03 eV.", "In the DFT code's r²SCAN+rVV10, the layer's gap is 2.66 eV with spin–orbit coupling and 2.81 eV without."]}, "run_times": {"this_property": ["r²SCAN+rVV10 single point, 9 runs (15 atoms): from 33 s to 95 s (both of those: 80 k-points) on 4 vCPUs (Intel Xeon), summing to 10 min.", "r²SCAN+rVV10 relaxation in a fixed cell, 7 runs (15 atoms, 16 k-points, cell with vacuum): from 32 s (3 steps) to 2.1 min (5 steps) on 16 vCPUs, summing to 8.0 min.", "r²SCAN+rVV10 single point with band energies, 4 runs (15 atoms, 16 k-points, cell with vacuum): from 25 s to 47 s (both of those: bands at 29 k-points) on 16 vCPUs, summing to 2.4 min.", "HSE06 single point with band energies (15 atoms, 16 k-points, bands at 3 k-points, cell with vacuum): 37 s on 32 vCPUs (Intel Xeon).", "HSE06 single point with band energies (15 atoms, 32 k-points, bands at 3 k-points): 28 s on 16 vCPUs (Intel Xeon).", "r²SCAN+rVV10+SOC single point with band energies, 2 runs (15 atoms, 16 k-points, cell with vacuum): 56 s (bands at 9 k-points) and 2.2 min (with a search for the band edges over many further k-points) on 16 vCPUs (AMD EPYC).", "Together these used 4.7 vCPU-hours."]}}